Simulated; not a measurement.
{"formula": "BaSn2F6", "space_group": "C2/c", "property": "effective masses", "method": {"name": "r²SCAN without spin–orbit coupling or phonons, as the bare bands' conductivity masses, averaged over each edge's carriers at 300 K", "program": "The DFT code and BoltzTraP2 26.3.1", "known_error": "We have no test on bands as narrow as its holes', whose masses depend strongly on the functional, and whose real carriers often hop as small polarons, while in our tests the electrons' masses of 12 semiconductors were 8% off HSE06's."}, "notes": ["A carrier's mass is the harmonic mean over directions.", "The distance to the next band is the least at one k-point, among the states within 0.1 eV of the edge.", "Spin–orbit coupling on its heavy atoms can change the masses markedly.", "Coordinates of k are in the reciprocal axes of the conventional cell.", "The remaining notes are on the crystal's structure and ground state.", "The gap of a halide in r²SCAN is typically 25 to 35% too narrow, by our tests."], "structure": {"cell": {"a": 11.934, "b": 8.185, "c": 8.412, "beta": 126.37}, "sites": [["Ba", "4e", 0, 0.1396, 0.25], ["Sn", "8f", 0.1615, 0.4064, 0.7434], ["F", "8f", 0.0866, 0.3648, 0.1184], ["F", "8f", 0.14, 0.0066, 0.6082], ["F", "8f", 0.1941, 0.3821, 0.5268]], "relaxed_in": "r²SCAN", "starting_structure": "a calculated one from the Alexandria database"}, "values": {"electron_mass_mₑ": 1.3, "electron_masses_by_direction_mₑ": {"along b": 0.92, "along a": 1.1, "normal to the ab plane": 2.3}, "electron_density_of_states_mass_mₑ": 3.3, "effective_density_of_conduction_states_at_300_K_per_cm3": 1.5e+20, "conduction_bottom_at": "near k = (0.04, 0.61, 0.26)", "distance_to_the_next_conduction_band_eV": 0.06, "hole_mass_mₑ": 3.4, "hole_masses_by_direction_mₑ": {"at 14° from the normal to the bc plane": 1.9, "along b": 5.6, "at 14° from c": 5.9}, "hole_density_of_states_mass_mₑ": 5.5, "effective_density_of_valence_states_at_300_K_per_cm3": 3.2e+20, "valence_top_at": "Γ", "distance_to_the_next_valence_band_eV": 0.03}, "ground_state": {"method": "r²SCAN", "program": "dft", "energy_above_hull_meV_per_atom": 0, "magnetic_order": "none"}, "run_times": {"this_property": ["r²SCAN single point with band energies, 6 runs (18 atoms, 36 k-points): from 10 s (bands at 83 k-points) to 42 s (bands at 261 k-points) on 16 vCPUs, summing to 2.1 min.", "r²SCAN single point with band energies (18 atoms, 36 k-points, bands at 2 k-points): 12 s on 4 vCPUs (AMD EPYC).", "BoltzTraP2, band interpolation and Boltzmann transport (18 atoms, 4 bands, 635 irreducible k-points): 17 s on 4 vCPUs (AMD EPYC).", "Together these used 36 vCPU-minutes."]}}